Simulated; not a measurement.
{"formula": "YWN3", "space_group": "Cmcm", "property": "lattice thermal conductivity", "of": {"temperature_K": 300}, "method": {"name": "the phonons' Boltzmann equation with three-phonon, four-phonon and isotope scattering, and wave-like tunnelling between branches, on forces from r²SCAN", "program": "The DFT code, phono3py 4.13 and FourPhonon 1.3, with our own scripts for the force constants", "known_error": "In our test of r²SCAN near 300 K on 44 crystals that are bonded in three dimensions, it lay typically 13% above single crystals' measured values and 50% above polycrystals', and one in ten was off by a factor of 2."}, "notes": ["The conductivity is a mean over directions, for the perfect lattice as it is at 0 K, whether or not that survives to this temperature.", "The force constants were fitted to the forces in 128 randomly displaced supercells, with Born charges found by perturbation theory with r²SCAN.", "The strongest bonds set the cubic forces' share, which says little of a loosely held atom.", "The carriers' medians are weighted by the heat that each mode carries, and that of the free path needn't be the product of the other two. These medians follow whichever modes still carry the heat, so more scattering can raise them.", "The carriers' speed along a direction is only its part that way, and the figures that name no direction are of the mean.", "Branches are counted from the lowest at each wavevector.", "The phonons' mesh has 810 wavevectors, and a listed mode's share of the heat is that of all its equivalent wavevectors together. The modes nearest Γ also stand for the longer waves that the mesh misses, so their shares, and those of the lowest frequencies, depend on the mesh.", "Tunnelling between branches is in the conductivity, and is left out of the shares of the heat and of the medians.", "The grains' walls are taken to scatter every phonon. The values by axis within one grain include tunnelling.", "The crystal is taken as perfectly ordered, and any mixing of its elements on one kind of site, as in a solid solution, would usually lower the conductivity, and greatly if their masses differ widely.", "Wavevectors q are in the reciprocal axes of the conventional cell. After ≡ comes the shortest equivalent one.", "The values leave out spin–orbit coupling.", "The remaining notes are on the crystal's structure and ground state.", "The gap in r²SCAN is typically 20 to 30% too narrow, by our tests."], "caution": "The crystal's structure or ground state is in some doubt; see the notes after the results.", "structure": {"cell": {"a": 3.434, "b": 13.166, "c": 6.029}, "sites": [["Y", "4c", 0, 0.1846, 0.25], ["W", "4c", 0, 0.429, 0.25], ["N", "4c", 0, 0.9965, 0.25], ["N", "8f", 0, 0.3404, 0.0186]], "relaxed_in": "r²SCAN", "starting_structure": "a calculated one from the Materials Project"}, "values": {"conductivity_W_per_m_K": 15, "conductivity_by_axis_W_per_m_K": {"a": 25, "b": 6.8, "c": 14}, "isotopically_pure_conductivity_W_per_m_K": 15, "conductivity_in_100_nm_grains_W_per_m_K": 8.9, "conductivity_by_axis_within_one_100_nm_grain_W_per_m_K": {"a": 15, "b": 3.7, "c": 8.1}, "frequency_below_which_heat_is_carried_in_100_nm_grains_cm-1": {"50%": 103, "90%": 298}, "percent_of_heat_by_the_lowest_three_branches_in_100_nm_grains": 51, "lattice_thermal_diffusivity_mm2_per_s": 6.8, "isochoric_heat_capacity_MJ_per_m3_K": 2.23, "heat_carriers": {"median_free_path_nm": 57, "median_speed_km_per_s": 3.0, "median_lifetime_ps": 18, "percent_of_heat_capacity_that_carries_half_the_heat": 1.6}, "heat_carriers_along_the_best_direction": {"median_speed_km_per_s": 2.7, "median_lifetime_ps": 15, "percent_of_heat_capacity_that_carries_half_the_heat": 1.4}, "heat_carriers_along_the_worst_direction": {"median_speed_km_per_s": 2.2, "median_lifetime_ps": 21, "percent_of_heat_capacity_that_carries_half_the_heat": 0.36}, "frequency_below_which_heat_is_carried_cm-1": {"50%": 78, "90%": 190}, "percent_of_heat_by_frequency_cm-1": {"0 to 50": 30, "50 to 100": 36, "100 to 150": 18, "150 to 200": 7, "200 to 250": 3, "250 to 300": 1, "300 to 350": 1, "over 350": 5}, "percent_of_heat_by_branch": {"1": 19, "2": 26, "3": 23, "4": 7, "5": 5, "6": 4, "7 to 30": 17}, "modes_that_carry_the_most_heat": [{"branch": 3, "at": "q = (1/15, 0, 0)", "equivalent_wavevectors": 2, "frequency_cm-1": 42, "speed_km_per_s": 6.3, "lifetime_ps": 110, "percent_of_heat": 3.7}, {"branch": 3, "at": "q = (1/15, 0, 1/9)", "equivalent_wavevectors": 4, "frequency_cm-1": 53, "speed_km_per_s": 5.7, "lifetime_ps": 53, "percent_of_heat": 2.5}, {"branch": 3, "at": "q = (0, 0, 1/9)", "equivalent_wavevectors": 2, "frequency_cm-1": 38, "speed_km_per_s": 6.1, "lifetime_ps": 86, "percent_of_heat": 2.4}, {"branch": 2, "at": "q = (1/15, 0, 1/9)", "equivalent_wavevectors": 4, "frequency_cm-1": 33, "speed_km_per_s": 3.6, "lifetime_ps": 120, "percent_of_heat": 2.3}, {"branch": 1, "at": "q = (1/15, 0, 0)", "equivalent_wavevectors": 2, "frequency_cm-1": 21, "speed_km_per_s": 3.3, "lifetime_ps": 200, "percent_of_heat": 1.9}, {"branch": 2, "at": "q = (1/15, 0, 0)", "equivalent_wavevectors": 2, "frequency_cm-1": 21, "speed_km_per_s": 3.2, "lifetime_ps": 220, "percent_of_heat": 1.8}, {"branch": 2, "at": "q = (0, 1/3, 0)", "equivalent_wavevectors": 2, "frequency_cm-1": 25, "speed_km_per_s": 2.9, "lifetime_ps": 190, "percent_of_heat": 1.8}, {"branch": 3, "at": "q = (1/15, 1/3, 1/9)", "equivalent_wavevectors": 8, "frequency_cm-1": 67, "speed_km_per_s": 5.3, "lifetime_ps": 21, "percent_of_heat": 1.7}], "heat_capacity_weighted_anharmonic_linewidth_percent_of_frequency": 1.3, "cubic_forces_at_classical_thermal_displacements_percent_of_harmonic": 12, "four_phonon_percent_of_heat_carrying_phonons_scattering": 3, "tunnelling_percent_of_conductivity": 1}, "ground_state": {"method": "r²SCAN", "program": "dft", "energy_above_hull_meV_per_atom": 28, "magnetic_order": "none"}, "notes_on_the_results": {"notes": ["The conductivity would be 3% higher without four-phonon scattering, and 2% lower in the relaxation-time approximation.", "Our own correction for the longest sound waves, which phono3py's mesh samples poorly, gives 11% of the conductivity.", "By the fitted force constants, the lowest optical mode at Γ is 75 cm⁻¹, moving the atoms mostly along a, with 87% of its kinetic energy on W; and the lowest mode of the waves that double the cell, at the zone-boundary point q = (1, 0, 0) ≡ (0, 1, 0), is 61 cm⁻¹, moving the atoms mostly along a, with 71% of its kinetic energy on W, 17% on Y and 11% on N. A mode can be low because its atoms are heavy, so these shares needn't show which atom is held most loosely.", "A separate calculation of its harmonic spectrum, by frozen waves, found no imaginary mode at its own wavevectors.", "The remaining notes are on the crystal's structure and ground state.", "The crystal lies 28 meV per atom above another structure of this formula, one from our own calculations in space group Pnma."]}, "run_times": {"this_property": ["Drawing of randomly displaced supercells: 1 s on 4 vCPUs (Intel Xeon).", "r²SCAN single point, 82 runs: from 6 s (40 atoms, 18 k-points) to 23 s (50 atoms, 3×3×3 k-mesh) on 16 vCPUs, summing to 14 min.", "r²SCAN single point, 50 runs: from 15 s (30 atoms, 12 k-points) to 30 s (30 atoms, 18 k-points) on 4 vCPUs (AMD EPYC), summing to 18 min.", "r²SCAN DFPT permittivity and Born charges with their ground state (10 atoms, 144 k-points, further k-points of its own for the field's response): 16 s on 16 vCPUs (AMD EPYC).", "phono3py and FourPhonon, phonon Boltzmann transport with three-phonon scattering and randomly sampled four-phonon processes, after a fit of force constants to given forces (10 atoms, 810 three-phonon q-points): 2.4 min on 16 vCPUs (Intel Xeon).", "Together these used 5.7 vCPU-hours."]}}